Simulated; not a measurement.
{"formula": "TbFeO3", "space_group": "Pnma", "property": "electronic permittivity and Born charges", "method": {"name": "HSE06 perturbation theory, with the ions held, on the structure from r²SCAN+U (U = 2.5 eV on Fe), in its magnetic order", "program": "our DFT code", "known_error": "In our tests of HSE06 on 15 magnetic insulators, beside four in which it gave no value or didn't finish, the electronic permittivity was typically 6% from the measured one, and no crystal's mean error was much over 10%, except in two compounds of Eu, whose values were 20 and 51% too high, but no tested crystal had 4f in the core."}, "notes": ["The indices and the reflectance, at normal incidence, hold well below the gap and above the vibrations, and the polarisability is by Clausius and Mossotti's relation. A single permittivity is a mean over directions, and the single index and the reflectance follow from the mean electronic permittivity. The principal indices are listed lowest first, and the birefringence is their spread.", "Tensors have x along a and y in the plane of a and b, and a Born tensor is that of the atom at its site's listed position, with a row for each direction of the field. An element's sites are numbered in the structure's order.", "The structure's stability wasn't tested in HSE06.", "The remaining notes are on the crystal's structure and ground state.", "Tb is calculated as trivalent, with its 4f electrons held in the core, so their moment and levels are left out. Its PAW file is pslibrary's, regenerated with an added f projector that was set by agreement with VASP.", "In our tests on oxides, the gap in r²SCAN with a U missed measured ones by 0.5 eV on average, and was about as often too wide as too narrow.", "r²SCAN+U can choose the wrong magnetic order, or give one to a crystal that really has none."], "caution": "The crystal's structure or ground state is in some doubt; see the notes after the results.", "structure": {"cell": {"a": 5.609, "b": 7.638, "c": 5.297}, "sites": [["Tb", "4c", 0.068, 0.25, 0.4812], ["Fe", "4a", 0, 0, 0], ["O", "4c", 0.462, 0.25, 0.6097], ["O", "8d", 0.1967, 0.5566, 0.6942]], "relaxed_in": "r²SCAN+U (U = 2.5 eV on Fe)", "starting_structure": "a measured one from the Crystallography Open Database"}, "values": {"electronic_permittivity": 5.0, "refractive_index": 2.24, "principal_refractive_indices": [2.212, 2.238, 2.261], "birefringence": 0.049, "reflectance_below_the_gap": 0.146, "electronic_polarisability_Å3_per_formula_unit": 7.74, "electronic_permittivity_tensor": [[5.11, 0, 0], [0, 4.89, 0], [0, 0, 5.01]], "born_charges_e": [{"site": "Tb", "mean": 3.86, "tensor": [[3.95, 0, 0.17], [0, 3.64, 0], [0.25, 0, 3.99]]}, {"site": "Fe", "mean": 4.01, "tensor": [[4.11, -0.11, -0.04], [-0.13, 3.98, -0.13], [0.24, 0.26, 3.94]]}, {"site": "O1", "mean": -2.63, "tensor": [[-2.13, 0, -0.4], [0, -3.23, 0], [-0.29, 0, -2.54]]}, {"site": "O2", "mean": -2.62, "tensor": [[-2.97, 0.16, 0.49], [0.17, -2.19, -0.04], [0.49, -0.08, -2.7]]}]}, "measured": ["The measured electronic permittivity is 4.82, along a, at room temperature, by infrared reflectivity, on a single crystal (Dubrovin et al., arXiv:2410.11780, 2024). In this crystal's measurements the axes have been renamed where needed, so that a, b and c should be those of about 5.60, 7.63 and 5.33 Å. The papers and the calculated cell may name them otherwise.", "The measured electronic permittivity is 4.79, along b, at room temperature, by infrared reflectivity, on a single crystal (Dubrovin et al., arXiv:2410.11780, 2024). In this crystal's measurements the axes have been renamed where needed, so that a, b and c should be those of about 5.60, 7.63 and 5.33 Å. The papers and the calculated cell may name them otherwise.", "The measured electronic permittivity is 4.81, along c, at room temperature, by infrared reflectivity, on a single crystal (Dubrovin et al., arXiv:2410.11780, 2024). In this crystal's measurements the axes have been renamed where needed, so that a, b and c should be those of about 5.60, 7.63 and 5.33 Å. The papers and the calculated cell may name them otherwise.", "Measured: electronic permittivity 4.82 (orthorhombic perovskite, single crystal, along a, 300 K, infrared reflectivity fit).", "Measured: electronic permittivity 4.79 (orthorhombic perovskite, single crystal, along b, 300 K, infrared reflectivity fit)."], "ground_state": {"method": "r²SCAN+U", "program": "our DFT code", "energy_above_hull_meV_per_atom": 0, "magnetic_order_without_4f_moments": "antiferromagnetic"}, "notes_on_the_results": {"notes": ["The remaining notes are on the crystal's structure and ground state.", "Learned potentials relaxed some other structures of this formula and put them higher, and DFT didn't calculate them, so one may still be lower."]}, "run_times": {"this_property": ["Our DFT code, HSE06 single point (20 atoms, 24 k-points, spin-polarised): 1.7 min on 16 vCPUs (AMD EPYC).", "Our DFT code, HSE06 DFPT permittivity and Born charges with their ground state (20 atoms, 24 k-points, spin-polarised): 18 min on 16 vCPUs (Intel Xeon).", "Together these used 5.3 vCPU-hours."]}}